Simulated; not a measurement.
{"material": "amorphous Mg₀.₆Al₀.₄O₁.₂ on Si", "family": "amorphous insulators on silicon, germanium and other cubic channels", "design": {"channel": "Si", "host": "Mg", "guest": "Al", "share": 0.4, "nitrogen": 0}, "what": "one cell of amorphous Mg₀.₆Al₀.₄O₁.₂", "formula": "Al24Mg36O72", "method": "Quenched from the melt with the learned potential PET-MAD, which also gave the vibrations, and relaxed with its cell in r²SCAN (our DFT code). The gap with vibrations is from one snapshot, so its difference from the gap at rest is noisy. A gap is at Γ. It passes over one filled level for every 20 anions, and up to as many empty ones that are spread over fewer than ten atoms. The optical permittivity is from r²SCAN in VASP.", "check_against_measurements": {"summary": "This method failed its check, against internal photoemission from one group on 12 channels and photoemission from seven groups on silicon. Between channels, a change in the insulator's conduction edge over the channel's valence edge was 0.68 eV off (root mean square), where 0.5 was allowed and predicting no change gives 0.70. A change of insulator was 0.69 eV off for electrons, against 0.64, and 0.87 for holes, against 0.92. Without silica, both were about twice as far off as predicting no change. Against internal photoemission, the conduction edges of insulators other than silica lay 0.5 eV too low on silicon, on average, and 0.5 eV too high on germanium. Barriers for holes were 0.7 eV too high on average, and Al₂O₃'s and HfO₂'s on silicon 0.9 to 2.3 eV too high. Nine of the alloy channels weren't compared, SiGe among them. The channel's gap, which the barrier for electrons subtracts, is unchecked, as are the density, the permittivity and the bonds.", "properties": {}}, "caveats": ["By our own rule, a cell is partly crystallised if its cations' strongest Bragg peak is over half a perfect crystal's. Glassy ones have 0.15 to 0.4 of it, and some lie between.", "The hybrid's gaps of these glasses can miss those of real films by about 2 eV either way. Silica's is 9.9 eV against a measured 8.9 (Afanas'ev and Stesmans, 2000)."], "quench_ps": 13.8, "partly_crystallised": false, "density_g_cm3": 2.903, "optical_permittivity_zz": 2.746, "gap_ev": {"r2scan": 3.903, "hse06": 4.914, "dielectric_dependent_pbe0": 6.757, "dielectric_dependent_pbe0_with_vibrations": 6.527}, "cations": {"Al": {"anions_around": 4.125, "median_bond_angstrom": 1.777}, "Mg": {"anions_around": 4.611, "median_bond_angstrom": 2.027}}, "largest_force_left_ev_angstrom": 0.041, "structure_from_learned_potential": {"lattice_angstrom": [[11.555, 0.0, 0.0], [0.0, 11.555, 0.0], [0.0, 0.0, 11.555]], "sites_fractional": [["O", 0.8645, 0.6729, 0.1543], ["Al", 0.8692, 0.6956, 0.4376], ["Al", 0.7116, 0.0537, 0.6841], ["Mg", 0.2508, 0.8443, 0.6208], ["O", 0.2197, 0.2122, 0.2585], ["O", 0.602, 0.2392, 0.1569], ["O", 0.8761, 0.5345, 0.7439], ["O", 0.2873, 0.8481, 0.1692], ["Al", 0.9381, 0.0235, 0.8143], ["O", 0.7383, 0.242, 0.3567], ["Mg", 0.9024, 0.0674, 0.0842], ["O", 0.0751, 0.5136, 0.2376], ["O", 0.1145, 0.7148, 0.6807], ["Mg", 0.4654, 0.8549, 0.1128], ["O", 0.9442, 0.8785, 0.767], ["O", 0.2091, 0.6019, 0.069], ["Mg", 0.6287, 0.9776, 0.8884], ["Mg", 0.3598, 0.8757, 0.8461], ["Al", 0.9851, 0.5394, 0.8582], ["O", 0.3417, 0.0009, 0.5936], ["O", 0.9242, 0.497, 0.9926], ["O", 0.5926, 0.5545, 0.3272], ["Mg", 0.1021, 0.8574, 0.4035], ["O", 0.3884, 0.4316, 0.1857], ["O", 0.7139, 0.0241, 0.0437], ["Al", 0.6989, 0.3535, 0.1046], ["O", 0.09, 0.3508, 0.6008], ["O", 0.699, 0.6599, 0.898], ["Al", 0.4967, 0.6743, 0.654], ["Mg", 0.4828, 0.4816, 0.4486], ["Al", 0.1334, 0.2022, 0.1331], ["Mg", 0.2178, 0.0903, 0.6669], ["O", 0.6425, 0.7139, 0.6363], ["Mg", 0.3523, 0.0964, 0.4545], ["Mg", 0.468, 0.59, 0.2101], ["O", 0.3674, 0.2447, 0.9959], ["Al", 0.6141, 0.1741, 0.2982], ["Mg", 0.7155, 0.8431, 0.5413], ["O", 0.611, 0.9545, 0.7232], ["Al", 0.3582, 0.0993, 0.0309], ["O", 0.4012, 0.788, 0.6995], ["O", 0.8062, 0.26, 0.0434], ["Mg", 0.0609, 0.2749, 0.7535], ["Al", 0.3355, 0.7937, 0.3186], ["Mg", 0.518, 0.9523, 0.3423], ["O", 0.8726, 0.741, 0.5849], ["O", 0.11, 0.2991, 0.0237], ["Mg", 0.7779, 0.6766, 0.7249], ["O", 0.2543, 0.7743, 0.9363], ["Al", 0.997, 0.8046, 0.6451], ["O", 0.9632, 0.151, 0.4743], ["O", 0.3542, 0.0395, 0.8935], ["O", 0.0465, 0.9151, 0.5503], ["Mg", 0.75, 0.6015, 0.2575], ["O", 0.2105, 0.2064, 0.8005], ["Al", 0.9415, 0.7954, 0.2066], ["Mg", 0.7791, 0.1803, 0.5036], ["Al", 0.593, 0.7322, 0.9856], ["Mg", 0.425, 0.1886, 0.8367], ["Mg", 0.4833, 0.9201, 0.6227], ["O", 0.9918, 0.1753, 0.1909], ["Mg", 0.6236, 0.5034, 0.8612], ["O", 0.19, 0.9352, 0.7692], ["O", 0.8076, 0.0091, 0.5712], ["O", 0.0107, 0.1054, 0.7009], ["O", 0.1006, 0.4534, 0.814], ["O", 0.2847, 0.4592, 0.6461], ["O", 0.8474, 0.3296, 0.5784], ["O", 0.651, 0.8026, 0.1108], ["Al", 0.834, 0.3905, 0.7179], ["Mg", 0.7448, 0.2282, 0.8787], ["O", 0.6497, 0.0247, 0.2668], ["O", 0.3209, 0.6397, 0.2925], ["Mg", 0.03, 0.5932, 0.101], ["O", 0.1153, 0.9902, 0.3063], ["Al", 0.5946, 0.1193, 0.0619], ["O", 0.3514, 0.4553, 0.8975], ["O", 0.3495, 0.9741, 0.3316], ["O", 0.4767, 0.6518, 0.0463], ["O", 0.7676, 0.4246, 0.2192], ["O", 0.9914, 0.3477, 0.3736], ["O", 0.9894, 0.6841, 0.9031], ["O", 0.4848, 0.7943, 0.2784], ["O", 0.6572, 0.1793, 0.6235], ["O", 0.9039, 0.302, 0.8204], ["Mg", 0.7187, 0.4215, 0.3982], ["O", 0.5161, 0.8535, 0.9347], ["Mg", 0.8803, 0.2921, 0.2527], ["O", 0.4713, 0.0362, 0.1081], ["Mg", 0.3333, 0.6148, 0.9541], ["Al", 0.2403, 0.9921, 0.2258], ["Mg", 0.2222, 0.3449, 0.9115], ["O", 0.8673, 0.5476, 0.3997], ["O", 0.8681, 0.925, 0.1801], ["O", 0.5839, 0.1524, 0.9122], ["Al", 0.3932, 0.4462, 0.7498], ["O", 0.2346, 0.1988, 0.52], ["O", 0.9743, 0.765, 0.3534], ["O", 0.217, 0.0689, 0.0873], ["O", 0.1118, 0.5499, 0.4817], ["O", 0.7367, 0.7454, 0.3885], ["Mg", 0.5687, 0.7167, 0.4119], ["Al", 0.7184, 0.9279, 0.1648], ["Al", 0.2403, 0.3507, 0.5408], ["O", 0.6892, 0.3725, 0.7642], ["Mg", 0.2736, 0.6087, 0.456], ["O", 0.2492, 0.7873, 0.4489], ["Al", 0.2028, 0.7546, 0.0793], ["Al", 0.5967, 0.3166, 0.6492], ["Al", 0.9613, 0.0366, 0.5743], ["O", 0.6096, 0.423, 0.0065], ["O", 0.0038, 0.0526, 0.9457], ["O", 0.4981, 0.5568, 0.754], ["Mg", 0.1063, 0.7947, 0.8408], ["Al", 0.9803, 0.3003, 0.514], ["Mg", 0.2396, 0.5151, 0.211], ["O", 0.4623, 0.3109, 0.7229], ["Mg", 0.4455, 0.3867, 0.0357], ["O", 0.4447, 0.6321, 0.5152], ["Mg", 0.8418, 0.6549, 0.9913], ["Mg", 0.1726, 0.0567, 0.8938], ["Mg", 0.3613, 0.3008, 0.2962], ["O", 0.3248, 0.4105, 0.4254], ["Al", 0.0172, 0.5017, 0.3726], ["Mg", 0.9494, 0.3319, 0.9856], ["O", 0.6042, 0.3971, 0.5237], ["O", 0.4777, 0.1808, 0.3632], ["Mg", 0.1249, 0.5329, 0.6538], ["Mg", 0.0826, 0.1512, 0.3481], ["O", 0.7913, 0.0719, 0.8125], ["O", 0.5642, 0.8862, 0.4842], ["O", 0.0641, 0.7773, 0.1231]]}, "structure_after_r2scan": {"lattice_angstrom": [[11.401, -0.057, 0.107], [-0.057, 11.174, -0.167], [0.107, -0.167, 12.011]], "sites_fractional": [["O", 0.8628, 0.6725, 0.1654], ["Al", 0.8747, 0.6921, 0.4354], ["Al", 0.6934, 0.0575, 0.6792], ["Mg", 0.2447, 0.8383, 0.6192], ["O", 0.2312, 0.1924, 0.2397], ["O", 0.6076, 0.2462, 0.1592], ["O", 0.874, 0.5439, 0.7574], ["O", 0.2878, 0.8545, 0.1697], ["Al", 0.9243, 0.0128, 0.8104], ["O", 0.744, 0.2488, 0.3612], ["Mg", 0.8929, 0.075, 0.0764], ["O", 0.0788, 0.4983, 0.2431], ["O", 0.1163, 0.7046, 0.6794], ["Mg", 0.4661, 0.859, 0.1215], ["O", 0.9139, 0.8632, 0.7549], ["O", 0.2071, 0.6004, 0.0723], ["Mg", 0.6262, 0.9845, 0.8857], ["Mg", 0.3728, 0.8653, 0.8476], ["Al", 0.9843, 0.5451, 0.865], ["O", 0.3189, 0.0115, 0.5894], ["O", 0.929, 0.5012, 0.9967], ["O", 0.587, 0.5595, 0.3163], ["Mg", 0.1045, 0.8665, 0.4068], ["O", 0.3877, 0.4254, 0.1751], ["O", 0.7107, 0.0224, 0.047], ["Al", 0.7095, 0.3547, 0.0961], ["O", 0.0877, 0.3443, 0.6111], ["O", 0.7051, 0.6641, 0.908], ["Al", 0.5055, 0.6806, 0.6555], ["Mg", 0.5024, 0.4843, 0.4444], ["Al", 0.1315, 0.1988, 0.1266], ["Mg", 0.1935, 0.0748, 0.6843], ["O", 0.6482, 0.7428, 0.6671], ["Mg", 0.3354, 0.1063, 0.4553], ["Mg", 0.4686, 0.586, 0.2051], ["O", 0.3649, 0.2432, 0.9853], ["Al", 0.6171, 0.1885, 0.2954], ["Mg", 0.715, 0.8309, 0.5425], ["O", 0.5583, 0.0154, 0.7352], ["Al", 0.353, 0.0961, 0.0215], ["O", 0.3979, 0.7929, 0.6943], ["O", 0.8087, 0.25, 0.0315], ["Mg", 0.0605, 0.2796, 0.758], ["Al", 0.3322, 0.8052, 0.3157], ["Mg", 0.5153, 0.9709, 0.3531], ["O", 0.8789, 0.7256, 0.5777], ["O", 0.112, 0.2992, 0.0239], ["Mg", 0.7912, 0.7053, 0.748], ["O", 0.2565, 0.7717, 0.9385], ["Al", 0.9968, 0.7932, 0.6453], ["O", 0.9504, 0.1366, 0.4815], ["O", 0.3499, 0.0302, 0.8901], ["O", 0.0492, 0.9085, 0.5572], ["Mg", 0.7515, 0.5852, 0.2628], ["O", 0.1974, 0.1969, 0.8055], ["Al", 0.9424, 0.802, 0.2128], ["Mg", 0.7697, 0.132, 0.4738], ["Al", 0.5939, 0.7322, 0.9912], ["Mg", 0.4447, 0.164, 0.8235], ["Mg", 0.4684, 0.9359, 0.619], ["O", 0.9905, 0.1791, 0.1875], ["Mg", 0.6274, 0.5064, 0.8574], ["O", 0.1728, 0.9266, 0.7707], ["O", 0.7961, 0.9903, 0.5774], ["O", 0.9997, 0.0974, 0.7021], ["O", 0.1026, 0.4583, 0.8181], ["O", 0.2908, 0.4562, 0.6399], ["O", 0.8525, 0.3511, 0.5814], ["O", 0.6452, 0.8032, 0.115], ["Al", 0.8362, 0.3961, 0.7222], ["Mg", 0.7421, 0.2325, 0.8774], ["O", 0.6526, 0.0323, 0.2705], ["O", 0.3232, 0.6445, 0.2881], ["Mg", 0.0271, 0.5851, 0.1167], ["O", 0.1117, 0.994, 0.306], ["Al", 0.5929, 0.1231, 0.0644], ["O", 0.3575, 0.4532, 0.8877], ["O", 0.3419, 0.9806, 0.3349], ["O", 0.4738, 0.6499, 0.0478], ["O", 0.7856, 0.4233, 0.2028], ["O", 0.9953, 0.3304, 0.3847], ["O", 0.9851, 0.6964, 0.9041], ["O", 0.4856, 0.8102, 0.2825], ["O", 0.6669, 0.1813, 0.6009], ["O", 0.9023, 0.3052, 0.8207], ["Mg", 0.7599, 0.4087, 0.4546], ["O", 0.5226, 0.8518, 0.9327], ["Mg", 0.8847, 0.2976, 0.2571], ["O", 0.4639, 0.0417, 0.1053], ["Mg", 0.3316, 0.6087, 0.959], ["Al", 0.2397, 0.0118, 0.2263], ["Mg", 0.2308, 0.3332, 0.9128], ["O", 0.8808, 0.5375, 0.402], ["O", 0.8669, 0.9312, 0.1812], ["O", 0.5853, 0.1594, 0.9241], ["Al", 0.3959, 0.4413, 0.7428], ["O", 0.2114, 0.222, 0.469], ["O", 0.9762, 0.7693, 0.3532], ["O", 0.2076, 0.0605, 0.0746], ["O", 0.1376, 0.5153, 0.4799], ["O", 0.7368, 0.7362, 0.3985], ["Mg", 0.5655, 0.7234, 0.3982], ["Al", 0.7166, 0.9314, 0.1661], ["Al", 0.2302, 0.3742, 0.5179], ["O", 0.6892, 0.3669, 0.7628], ["Mg", 0.2926, 0.6082, 0.4479], ["O", 0.25, 0.7869, 0.4479], ["Al", 0.202, 0.7594, 0.0792], ["Al", 0.6013, 0.3167, 0.6457], ["Al", 0.951, 0.0254, 0.5807], ["O", 0.6207, 0.422, 0.9994], ["O", 0.9879, 0.0443, 0.9375], ["O", 0.5042, 0.5569, 0.7467], ["Mg", 0.116, 0.7811, 0.8398], ["Al", 0.9803, 0.2886, 0.5244], ["Mg", 0.2427, 0.5157, 0.2055], ["O", 0.4654, 0.2998, 0.7177], ["Mg", 0.4521, 0.3837, 0.0275], ["O", 0.4633, 0.641, 0.5157], ["Mg", 0.845, 0.6629, 0.0046], ["Mg", 0.163, 0.0481, 0.8998], ["Mg", 0.364, 0.301, 0.292], ["O", 0.3426, 0.422, 0.4175], ["Al", 0.0301, 0.4861, 0.377], ["Mg", 0.9525, 0.3309, 0.9826], ["O", 0.6133, 0.4119, 0.5355], ["O", 0.4802, 0.1836, 0.3634], ["Mg", 0.1298, 0.5237, 0.6631], ["Mg", 0.0879, 0.1632, 0.3511], ["O", 0.7748, 0.0636, 0.8045], ["O", 0.5679, 0.903, 0.4906], ["O", 0.0621, 0.776, 0.1267]]}, "run_times": ["r²SCAN and HSE06 on the channel's crystal in our DFT code (8 atoms): 26 s on 16 vCPUs (Intel Xeon).", "melt, quench and vibrations of the glass with PET-MAD, 6 runs (132 atoms): 1,480 to 3,333 s each on 4 vCPUs (AMD EPYC, Intel Xeon).", "r²SCAN relaxation of the glass in our DFT code, 6 runs (132 atoms): 103 to 296 s each on 16 vCPUs (AMD EPYC).", "levels of the glass in our DFT code, once with HSE06 and twice with dielectric-dependent PBE0, 6 runs (132 atoms): 271 to 443 s each on 16 vCPUs (AMD EPYC).", "melt and quench of the insulator on the channel with PET-MAD, 10 runs (247 atoms): 664 to 3,543 s each on 16 vCPUs (AMD EPYC, Intel Xeon).", "r²SCAN relaxation of the stack in our DFT code, 10 runs (247 atoms): 98 to 469 s each on 16 vCPUs (AMD EPYC, Intel Xeon)."]}